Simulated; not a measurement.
{"formula": "TcOF4", "space_group": "P6_3/m", "property": "altermagnetism and spin splitting", "method": {"name": "r²SCAN+rVV10", "program": "dft", "known_error": "Its classing of a given order agreed with a second analysis for all 137 antiferromagnets in our tests, so it is as sure as the calculated order and structure."}, "notes": ["These values belong to the calculated collinear order, which may well not be the real one, and another order would have others.", "The remaining notes are on the crystal's structure and ground state.", "A real form can lie above another if it is made at high pressure or temperature. DFT can also misrank two forms, as r²SCAN puts rutile above anatase, and hcp Co above bcc.", "Another structure of this formula may hold other molecules, as an isomer does, and then isn't a form of the same compound.", "Without a U, the gap in r²SCAN+rVV10 of a compound with moments on an open d shell can be several times too narrow.", "r²SCAN+rVV10 can choose the wrong magnetic order, or give one to a crystal that really has none."], "caution": "The crystal's structure or ground state is in some doubt; see the notes after the results.", "values": {"is_altermagnet": false, "largest_spin_moment_within_a_sphere_μB": 0.43}, "structure": {"cell": {"a": 8.88, "c": 7.802}, "sites": [["Tc", "6h", 0.0577, 0.3976, 0.25], ["O", "6h", 0.4752, 0.1493, 0.25], ["F", "6h", 0.0767, 0.2022, 0.25], ["F", "6h", 0.1501, 0.6431, 0.25], ["F", "12i", 0.1128, 0.4205, 0.0191]], "relaxed_in": "r²SCAN+rVV10", "starting_structure": "a measured one from the Crystallography Open Database"}, "ground_state": {"method": "r²SCAN+rVV10", "program": "dft", "energy_above_hull_meV_per_atom": 13, "magnetic_order": "antiferromagnetic", "kind_of_order_is_decided_in_this_method": false}, "notes_on_the_results": {"notes": ["In the calculated order, spins are parallel out to 4.19 Å, and opposed in all of the Tc–Tc pairs at 4.63 Å and in all at 5.11 Å. The real crystal's pattern can be another.", "It isn't an altermagnet, since an inversion takes one spin's atoms to the other's, which makes the two spins' bands the same at every k-point. None of the orders that were searched is one.", "The remaining notes are on the crystal's structure and ground state.", "The crystal lies 13 meV per atom above another structure of this formula, one built by analogy with a form of ReOF₄, in space group C2/c.", "The magnetic order is undecided, since the lowest states are too close to rank with confidence."]}}